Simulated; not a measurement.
{"subject": "Diffusion of one Pt adatom on Cu(111) under 3% of biaxial tension", "series": ["Adatoms on Cu(111) under 3% of biaxial tension, in which the adatom changes", "Pt adatoms on Cu(111), under strain, in which the biaxial strain changes"], "substrate": "The cell has Cu₆₄ and one adatom, in 10.37 × 10.37 Å at 60°, and is 21.7 Å high. It was cut from the fcc crystal (a = 3.561 Å in r²SCAN+rVV10), with close-packed rows along x, and its lowest 32 atoms are held. The clean slab was relaxed in each semilocal method, also from one random shake, which found nothing lower by over 0.02 eV. No other reconstruction was tried, whatever the real face does.", "method": {"r²SCAN+rVV10": "Plane-wave PAW in the DFT code, with a cutoff of 570 eV (the middle of a smooth one), 3 × 3 k-points centred on Γ, Gaussian smearing of 0.15 eV extrapolated to zero, and a dipole correction. Sites and saddles were run without spin, unless a test of each found a lower magnetic state. Each site and saddle is converged to 0.03 eV/Å on DFT's own forces, and each saddle's DFT curvature along its path is negative or nearly zero, unless a doubt says otherwise. Forces had an SCF tolerance of 1e-6 eV an atom, which is looser than the default. Each energy had the default, and the program's search for lower electronic states.", "PBEsol": "Converged in the same way at its own lattice constant (+0.1%), with a cutoff of 420 eV. Its points began at r²SCAN+rVV10's, and it had no search of its own for other sites or paths.", "RPBE": "Converged in the same way at its own lattice constant (+3.2%), with a cutoff of 420 eV. Its points began at r²SCAN+rVV10's, and it had no search of its own for other sites or paths.", "search": "The learned potential PET-MAD-S v1.6.0, corrected to this case's 12 r²SCAN+rVV10 points, proposed the structures. From 6 unlike places it found 3 sites and traced 3 paths between sites, and 6 exchanges with one surface atom, of which DFT followed the lowest if it came within about 0.6 eV of the hops. Every energy here is DFT's, but which sites a saddle joins, and the stability of each point in other directions, rest on that corrected potential. An exchange that DFT didn't follow can still end far below the adatom's lowest site.", "left_out": "The energies have no zero-point or thermal part, and no spin–orbit coupling. The cell is neutral, and the surface has no defects but those named."}, "known_errors": ["No measurement on a strained, capped, alloyed or partly covered metal was compared. Against 87 measured barriers on flat faces, mostly of metals, r²SCAN+rVV10's median error is 26% (0.08 eV), more often too high than too low, which misses our mark of 20%. Between cases that share an adatom or a substrate and differ by over 0.1 eV, it has the right order in 169 of 186 pairs, with a mean error of 47% of the mean difference. The measurements have errors too, and those of different laboratories sometimes differ severalfold. On the 67 that all three have, the median errors are 25% in r²SCAN+rVV10, 26% in PBEsol and 19% in RPBE.", "Against 26 measured adsorption energies of metal atoms, nearly all on metals, r²SCAN+rVV10's median error is 26% (0.53 eV; always guessing the measured median gives 15%), and it binds too strongly in 21. That misses our mark of 10%.", "A harder search from other starts, begun on another potential, was made for 24 random cases of this sort. It changed none of 31 barriers by over 0.03 eV, and 2 more had a value in only one of the searches. Rearranged structures are only met by chance, and it met one over 0.1 eV below the usual search's lowest in 1 of those cases. In one its lowest site was 1.6 eV (20%) higher.", "In 15 random cases on flat metals, two more layers with a finer k-mesh and more vacuum changed barriers by a mean of 0.01 eV (2% of their mean size) and at most 0.03 eV, and adsorption energies by a mean of 0.04 eV (1% or less of their mean size) and at most 0.14 eV. In 1 case the larger cell gave no barrier. In one more the two cells' lowest sites were unlike structures, 2.8 eV apart.", "In 11 random cases on flat metals, a wider cell changed barriers by a mean of 0.01 eV (3% of their mean size) and at most 0.07 eV, and adsorption energies by a mean of 0.04 eV (1% of their mean size) and at most 0.11 eV. In one more the two cells' lowest sites were unlike structures, 1.1 eV apart."], "meanings": "An adsorption energy is from the clean slab and the free atom, and is negative where the atom binds. A barrier for hopping is the highest saddle on the lowest route that was found from the adatom's lowest site to a copy of it, less that site's energy. A structure counts as rearranged, and not as a site, if an atom of the slab has left its place, or if the adatom lies over 2 Å below where it would touch the slab from above (by covalent radii).", "energies_eV": {"barrier for hopping, in the easiest direction": {"r²SCAN+rVV10": 0.068, "PBEsol": 0.066, "RPBE": 0.053}, "adsorption energy": {"r²SCAN+rVV10": -4.777, "PBEsol": -4.965, "RPBE": -3.857}}, "agreement_between_methods": ["The barrier for hopping spans 0.015 eV among these 3 methods, or 24% of their mean size.", "The adsorption energy spans 1.108 eV among these 3 methods, or 24% of their mean size.", "They agree on the sign of each energy that more than one of them gives."], "rates_per_second": {"about": "At 25, 100, 250 and 400 °C, for crossing one copy of that saddle from the site that its barrier counts from, by transition-state theory with no tunnelling or recrossing. Every method takes r²SCAN+rVV10's prefactors, which treat the adatom alone, on a held slab, as a quantum harmonic oscillator. The prefactors haven't been checked against measurements, and an error of 0.1 eV in a barrier changes a rate 49-fold at 25 °C and 5.6-fold at 400 °C.", "hopping, in the easiest direction": {"prefactor": "2.1e12, 2.0e12, 2.0e12, 2.0e12 (from vibrations of 2.3, 2.3 and 4.2 THz at the site, and 2.6 and 4.2 THz across the saddle)", "note": "The barrier is under 3 kT from 25 °C in r²SCAN+rVV10, PBEsol and RPBE. The motion is then no longer by separate hops, and the rate is only a scale.", "r²SCAN+rVV10": "1.5e11, 2.5e11, 4.5e11, 6.3e11", "PBEsol": "1.6e11, 2.6e11, 4.7e11, 6.5e11", "RPBE": "2.6e11, 3.9e11, 6.3e11, 8.2e11", "fastest_over_slowest": "1.8, 1.6, 1.4, 1.3"}}, "routes_in_r²SCAN+rVV10": {"barrier for hopping, in the easiest direction": "Routes of this height span the whole plane. On the corrected potential one of them has 4 moves, of 0.5, 1.0, 1.0 and 0.5 Å, and advances by (1.3, -2.2) Å."}, "sites_and_saddles_in_r²SCAN+rVV10": {"lowest site": {"place": "an fcc hollow (above no atom of the second layer)", "nearest_neighbours_A": "3 Cu at 2.40", "height_over_the_clean_slab's_outermost_atom_A": 1.78, "most_displaced_atom_of_the_slab": "Cu, by 0.12 Å", "adatom's_Bader_charge_e": -0.51, "adatom's_Hirshfeld_moment_muB": 0.0, "change_in_the_work_function_eV": 0.01, "atoms_around_the_adatom_A": "Pt 0.00 0.00 0.00; Cu 0.00 1.61 -1.78; Cu -1.40 -0.81 -1.78; Cu 1.39 -0.81 -1.78; Cu 2.58 1.49 -1.75; Cu -2.58 1.49 -1.75; Cu 0.00 -2.99 -1.75; Cu 1.29 0.74 -3.76; Cu -1.29 0.74 -3.76; Cu 0.00 -1.50 -3.76"}, "saddle of the hop": {"energy_over_the_lowest_site_eV": 0.068, "place": "0.2 Å from an hcp hollow (above an atom of the second layer)", "nearest_neighbours_A": "2 Cu at 2.38, 1 Cu at 2.45", "height_over_the_clean_slab's_outermost_atom_A": 1.79, "most_displaced_atom_of_the_slab": "Cu, by 0.16 Å", "adatom's_Bader_charge_e": -0.51, "adatom's_Hirshfeld_moment_muB": 0.0, "change_in_the_work_function_eV": 0.01, "adatom's_rough_share_of_the_motion_along_the_path": 0.65, "atoms_around_the_adatom_A": "Pt 0.00 0.00 0.00; Cu -1.21 0.97 -1.80; Cu 0.24 -1.54 -1.80; Cu 1.52 0.88 -1.72; Cu -2.34 -1.35 -1.72; Cu 0.19 3.12 -1.77; Cu 2.80 -1.39 -1.77; Cu 0.19 0.11 -3.75"}, "other site 1": {"energy_over_the_lowest_site_eV": 0.064, "place": "an hcp hollow (above an atom of the second layer)", "nearest_neighbours_A": "3 Cu at 2.40", "height_over_the_clean_slab's_outermost_atom_A": 1.8, "most_displaced_atom_of_the_slab": "Cu, by 0.11 Å", "adatom's_Bader_charge_e": -0.51, "adatom's_Hirshfeld_moment_muB": 0.0, "change_in_the_work_function_eV": 0.01, "atoms_around_the_adatom_A": "Pt 0.00 0.00 0.00; Cu -1.39 0.80 -1.79; Cu 1.39 0.80 -1.79; Cu 0.00 -1.61 -1.79; Cu 0.00 2.99 -1.77; Cu -2.59 -1.50 -1.77; Cu 2.59 -1.50 -1.77; Cu 0.00 0.00 -3.77"}}, "clean_surface": {"work_function_eV": {"r²SCAN+rVV10": 4.8, "PBEsol": 4.82, "RPBE": 4.47}, "top_layer's_d_band_centre_from_the_Fermi_level_eV": {"r²SCAN+rVV10": {"Cu": -2.52}}}, "free_atom": {"moment_muB": {"r²SCAN+rVV10": 2.0, "PBEsol": 2.0, "RPBE": 2.0}, "has_fractional_occupations_in": ["PBEsol"]}, "run_times": ["r²SCAN+rVV10 relaxation of a bulk metal in the DFT code (1 atoms): 8 s on 8 vCPUs (AMD EPYC).", "r²SCAN+rVV10 relaxation of a clean slab (64 atoms): 256 s on 16 vCPUs (AMD EPYC).", "search for sites and paths on the learned potential PET-MAD-S v1.6.0 (65 atoms): 300 s on 8 vCPUs (AMD EPYC).", "r²SCAN+rVV10 single points that steer the search in the DFT code, 3 runs (65 atoms): 14 to 19 s each on one H100.", "search for sites and paths on the learned potential PET-MAD-S v1.6.0, corrected to the DFT points so far, 3 runs (65 atoms): 163 to 279 s each on 8 vCPUs (AMD EPYC, Intel Xeon).", "r²SCAN+rVV10 points that settle a minimum, and its search for lower states, in the DFT code, 2 runs (65 atoms): 45 to 48 s each on one H100.", "r²SCAN+rVV10 points that settle a saddle, and its search for lower states, in the DFT code, 2 runs (65 atoms): 45 s each on one H100.", "r²SCAN+rVV10 single point of a clean slab, with the search for lower states, in the DFT code (64 atoms): 2,065 s on 16 vCPUs (Intel Xeon).", "r²SCAN+rVV10 states of a free atom in the DFT code (1 atoms): 323 s on 8 vCPUs (AMD EPYC).", "r²SCAN+rVV10 single points for the adatom's vibrations in the DFT code, 2 runs (65 atoms): 23 to 26 s each on one H100.", "PBEsol relaxation of a bulk metal in the DFT code (1 atoms): 7 s on 8 vCPUs (AMD EPYC).", "PBEsol relaxation of a clean slab, 2 runs (64 atoms): 19 to 200 s each on 16 vCPUs (AMD EPYC).", "PBEsol single point of a clean slab, with the search for lower states, in the DFT code (64 atoms): 229 s on 16 vCPUs (AMD EPYC).", "PBEsol states of a free atom in the DFT code (1 atoms): 16 s on 8 vCPUs (AMD EPYC).", "PBEsol points that settle a minimum, and its search for lower states, in the DFT code, 2 runs (65 atoms): 24 s each on one H100.", "PBEsol points that settle a saddle, and its search for lower states, in the DFT code, 2 runs (65 atoms): 26 to 28 s each on one H100.", "RPBE relaxation of a bulk metal in the DFT code (1 atoms): 6 s on 8 vCPUs (AMD EPYC).", "RPBE relaxation of a clean slab, 2 runs (64 atoms): 25 to 229 s each on 16 vCPUs (AMD EPYC).", "RPBE single point of a clean slab, with the search for lower states, in the DFT code (64 atoms): 277 s on 16 vCPUs (AMD EPYC).", "RPBE states of a free atom in the DFT code (1 atoms): 24 s on 8 vCPUs (AMD EPYC).", "RPBE points that settle a minimum, and its search for lower states, in the DFT code, 2 runs (65 atoms): 25 to 26 s each on one H100.", "RPBE points that settle a saddle, and its search for lower states, in the DFT code, 2 runs (65 atoms): 26 to 38 s each on one H100."]}